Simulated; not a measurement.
{"formula": "K2Sn(NH2)6", "space_group": "R-3", "property": "point defect", "of": {"defect": "interstitial H"}, "method": {"name": "HSE06 supercell at one k-point, with the atoms held where r²SCAN left them after a search in PBEsol, and corrected for its size", "program": "VASP 6.6.1, with our DFT code for the band gap and the permittivities, and pydefect 0.10.1 for the correction"}, "notes": ["Charges from +1 to −1 were calculated, in a supercell of 84 atoms whose images lie 9.9 Å apart. There, at one mean-value k-point, away from Γ, VASP relaxed ten defect structures with PBEsol, and then, with r²SCAN, the best at each charge that the defect held. A relaxation stops, often at its first step in the second functional, once it is predicted to gain under 4 meV more in the first or 8 meV in the second, and that gain is counted. One that runs out of steps may have up to 50 meV left. The size correction (after Kumagai and Oba) uses a static permittivity of 4.7 to 5.3 by axis.", "VASP then ran HSE06 on three of the defect's structures and on the perfect cell, with the atoms held. Those are the states that were stable in r²SCAN or might become so, and the hybrid hasn't tested any other charge. The valence-band top is the perfect cell's highest level, moved by r²SCAN's step from its k-point to the true top, and the gap of 3.8 eV is HSE06's by our DFT code. These values leave out spin–orbit coupling, which hardly changes the ground state's gap.", "Only its likeliest places were calculated, so a lower one may have been missed. Only the nearest neighbours are listed, so longer bonds may be left out.", "The remaining notes are on the crystal's structure and ground state.", "The gap in r²SCAN is typically 20 to 30% too narrow, by our tests."], "caution": "Some of these results are doubtful; see the notes after them.", "values": {"host_band_gap_eV": 3.84, "stable_charges": null, "transition_levels": [{"charges": "+1/0", "above_valence_band_eV": null, "below_conduction_band_eV": null}, {"charges": "0/-1", "above_valence_band_eV": null, "below_conduction_band_eV": null}]}, "structure": {"cell": {"a": 6.317, "c": 20.026}, "sites": [["K", "6c", 0, 0, 0.178], ["Sn", "3a", 0, 0, 0], ["N", "18f", 0.003, 0.2795, 0.0657], ["H", "18f", 0.0421, 0.7636, 0.2957], ["H", "18f", 0.0692, 0.5534, 0.2584]], "relaxed_in": "r²SCAN", "starting_structure": "a calculated one from the Materials Project"}, "ground_state": {"method": "r²SCAN", "program": "our DFT code", "energy_above_hull_meV_per_atom": 0, "magnetic_order": "none"}, "notes_on_the_results": {"notes": ["The study in r²SCAN has these doubts. At a charge of 0 the electron is loosely trapped. In our tests such ones came out up to 1.1 eV deeper than in HSE06, so that charge's energy and levels aren't settled. A separate search, for the crystal's doping limits, found this defect lower, with a formation energy at the valence-band top of −1.88 eV at a charge of +1. So which charges are stable isn't settled, nor is any level or energy that this undercuts. The hybrid ran only on its structures, so a level beside a charge of +1 and 0 isn't settled here either.", "As the Fermi level rises through the gap, the defect's charge seems to go from +1 to 0, then −1. (+1/0) isn't settled, and came out 3.20 eV above the valence-band top and 0.64 eV below the conduction-band bottom. (0/−1) isn't settled, and came out 3.39 eV above the valence-band top and 0.44 eV below the conduction-band bottom.", "Counting from the valence-band top, the study from r²SCAN's energies, in the same gap, has (+1/0) at 2.37 eV. That study's energy at a charge of 0 isn't plain r²SCAN's, whose self-interaction tends to spread a carrier. The trapped electron's energy is taken from its orbital, as calculated in the same structure without that carrier. Not all of that study's levels are settled.", "At a charge of +1, it has 1 N at 1.02 Å. At a charge of 0, with one unpaired electron and 56% of the atoms' spin on one Sn and one N, it has 1 N at 1.02 Å, and one N atom has moved 1.7 Å towards it. At a charge of −1, it has 6 H at 2.22 to 2.28 Å.", "With self-interaction taken out, the study in r²SCAN traps an electron 1.47 eV from the conduction-band bottom, at a charge of 0. Methods can differ by half an eV or more on such a carrier, even on one structure.", "No starting structure put a second electron into the first one's distortion, so a state with two may lie lower than any here, which would deepen its level or add one.", "HSE06 often makes so wide a gap too narrow, by a few tenths of an eV or, in the widest, by over 2 eV, so levels may lie further from one edge or both than is given, and one just inside the true gap may be missed."], "on_the_method": {"known_error": "This sort of defect wasn't checked systematically, but donors' levels deeper than 0.1 eV were 0.3 eV from measured ones on average, and anion vacancies' 0.5 eV."}}, "run_times": {"this_property": ["Our DFT code, r²SCAN single point (21 atoms, 50 k-points): 6 s on 4 vCPUs (AMD EPYC).", "Our DFT code, HSE06 single point (21 atoms, 50 k-points): 31 s on 16 vCPUs (AMD EPYC).", "Our DFT code, r²SCAN single point with band energies (21 atoms, 98 k-points, bands at 4 k-points): 9 s on 4 vCPUs (AMD EPYC).", "Our DFT code, r²SCAN DFPT Γ-point phonons, permittivity and Born charges with their ground state (21 atoms, 81 k-points, further k-points of its own for the field's response): 32 s on 16 vCPUs (AMD EPYC).", "pydefect, finite-size charge corrections, 18 runs: 2 to 3 s each on 4 vCPUs (AMD EPYC), summing to 44 s.", "Its runs, timed or not, include those on the perfect crystal, and the semilocal search for the defect's structures."]}}